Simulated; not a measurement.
{"defect": "a dangling bond on Si, backed by two Si and one Ge (a model of the Pb1 centre)", "passivant": "H", "place": "1.0 Å into the Si₀.₇₅Ge₀.₂₅ from interface 1, strained Si₀.₇₅Ge₀.₂₅(001) under SiO₂", "stack": "SiO₂ on strained Si₀.₇₅Ge₀.₂₅(001)", "series": ["one dangling bond's passivants (at H109, a dangling bond on Si, backed by two Si and one Ge (a model of the Pb1 centre)) in a stack of SiO₂ on strained Si₀.₇₅Ge₀.₂₅(001), by the passivant", "H on the dangling bonds in a stack of SiO₂ on strained Si₀.₇₅Ge₀.₂₅(001)", "H, at the dangling bond that H109 leaves in a stack of SiO₂ on Si(001) (model 3), and in stacks of the same bonding, by the channel's share of Ge"], "model": "The clean cell has 208 atoms and is 10.9 × 10.9 Å in the plane. It repeats 18 Å of Si₀.₇₅Ge₀.₂₅ and 12 Å of amorphous SiO₂, with no vacuum. In the plane the Si₀.₇₅Ge₀.₂₅ has r²SCAN's lattice constant of Si (a = 5.444 Å). The alloy is ordered, but its atoms that bond to the film's anions are all Si, and so are those that bear H. Its band edges are those of a 16-atom cell of another order, which in r²SCAN lay within 0.06 eV (about 10% of the gap) of the mean of six random 64-atom ones. The film is one small, fully bonded network of about 2.2 g/cm³, which stands in for the glass. The channel's atoms with one, two and three bonds to O number 2, 5 and 2 at interface 1, and 2, 5 and 0 at interface 2. The cell has the bonds of a model of SiO₂ on Si(001). That is one of 48 networks that were annealed by switching bonds under a model of springs, with six H atoms on chosen sorts of site. The learned potential PET-MAD relaxed the lowest, and r²SCAN chose among eight for a low energy, a clean gap, a small field in the channel and a usual density. The cell was aged until 47 anneals and pushes with PET-MAD proposed nothing that r²SCAN put 0.01 eV lower. r²SCAN then relaxed its atoms and its period. A real interface has many local structures, and this is only one. The disorder of so small a cell leaves a built-in field of about 0.5 V/nm in the film, in HSE06, which shifts its levels with depth. The alloy's order has two planes of pure Si and two of half Ge in turn, which a trend with depth will follow. The three planes beside interface 2 have no Ge.", "method": "Plane-wave PAW DFT in our DFT code, with waves that fade out about a cutoff of 510 eV and end at 561, the one k-point (¼, ¼, ¼) and 0.01 eV of Gaussian smearing. The meta-GGA r²SCAN and the screened hybrid HSE06 each relaxed all the atoms, at a fixed lattice. The learned potential PET-MAD, which knows no charge, relaxed 12 starts of the bare defect and 13 with the passivant, and proposed their forms. Rough neutral single points, and then the relaxed states' orbitals, suggested which charges could be stable with the Fermi level between about -1.6 and 2.5 eV on HSE06's scale below. No charge past ±4 was tried, nor past ±2 in a cell that differs from the clean one only by an O atom or an added H. r²SCAN relaxed the likeliest forms, and any that were built by rule, with the charge +1, 0 or −1 when bare and 0 with the passivant. In each charge that the passivated one held, it also relaxed any new form among the lowest two that another learned potential found from those forms and 32 or more distortions. HSE06 relaxed the lowest of them, and further starts. Each charge's lowest state was then solved again with a free spin and a search for lower electronic states. A charge counts only if it stays at the defect, and its periodic images are removed by this study's own solution of Komsa and Pasquarello's model for layered dielectrics. The single points are only of the charges that HSE06 holds. So small a cell can't show a shallow level. A layer's band edges are calculated apart, in the same functional on a k-mesh, and lined up by the potential at its inner atoms. They are the bulk material's, and lack a thin layer's confinement, though a monolayer's are those of the lone sheet. A crystal's have r²SCAN's shift from spin–orbit coupling, which nothing else has, and a glass's lie in the tails of its bands. No energy has vibrations or temperature.", "known_errors": "Against 10 measured activation energies of H₂'s reaction with dangling bonds and of the H's loss, with zero-point terms, HSE06 was 0.35 eV off on average (16% of their size). That missed our marks, but beat predicting no change between like cases. The others' mean misses were: HISS 0.36 eV (17%), r²SCAN 0.39 eV (18%). At the Si and Ge of a channel, its barriers counted from H₂ in the gas were on average 0.33 eV too low (21%), and its energies to free an H atom 0.48 eV too high (18%). Some of the measured barriers count from H₂ dissolved in the oxide, which could move that first error by 0.1 eV (6%) either way. Those are all in Si, SiGe, SiC or SiO₂, and no other material's, passivant's or step's energy was checked. r²SCAN's anharmonic X–H stretches were on average 2.6% from 12 measured ones, some of them on free surfaces. That failed our check, as it did no better between like cases than predicting no change. Against 10 measured levels of dangling bonds at Si and SiC under SiO₂, HSE06 was 0.58 eV off on average (28% of the gap). That failed our check, as it did no better between like cases than predicting no change. On Si its +1/0 levels were on average 0.31 eV too low (28%), and its 0/−1 levels 0.13 eV too high (12%). On SiC those of a C adatom over a second-layer C, which may not be the measured centre, were 2.01 eV too high (62%). Against 46 measured levels of main-group defects in bulk crystals, placed in the middle of such stacks' channels, HSE06 gave a value for 43, and was 0.13 eV off on average (7% of the gap). That missed our marks, but beat predicting no change between like cases. Against 24 measured levels of transition metals placed likewise, HSE06 was 0.18 eV off on average (13% of the gap). That passed our check. Against 9 measured levels in insulators, which are less surely assigned, HSE06 gave a value for 7, and was 0.54 eV off on average (8% of the insulator's calculated gap), mostly too low. That missed our marks, but beat predicting no change between like cases. Against 36 measured valence offsets at insulators, HSE06 was 0.73 eV off on average (36% of their size), mostly too low. That missed our marks, but beat predicting no change between like cases. HSE06's isotropic hyperfine couplings were a median of 22% from 9 measured ones. That missed our marks, but beat predicting no change between like cases. A 4×4 k-mesh moved r²SCAN's formation energies of seven defects by up to 0.03 eV (about 1%) in a stack on Si that is 12 Å wide, and a Si vacancy's by 0.18 eV (about 5%) in one of 11 Å. The search for forms had one round unless the method says two, and it can miss a lower one, above all in a glass. After one round, a harder search put some charge over 0.1 eV lower in r²SCAN in 18 of 70 random defects, by 0.55 eV on average (19% of those formation energies) and up to 1.3. After two, a third round did so in 8 of 50 others, by 0.47 eV on average (23% of those formation energies) and up to 1.0. A state with fewer than two unpaired electrons had our DFT code's light search for lower electronic states, and its standard one lowered none of 180 such states. In 139 defects, VASP's r²SCAN levels on the same structures differed by 0.02 eV on average (0.8% of the first layer's HSE06 gap). In 73 cases drawn at random, a wider search from another seed found a passivated form over 0.1 eV lower in r²SCAN for 21, by up to 3.44 eV (74% of its binding energy). In 69 cases, VASP's r²SCAN binding energy on the same structures differed by 0.03 eV on average (0.5%).", "notes": ["The passivated site is the clean stack's own, which was built round this H.", "In each charge the search preferred forms in which the passivant stays as a cap on that atom. One with other bonds can be lower.", "The lone interstitial: In HSE06's charge +1 it brings the new bonds Si55–H209 and Ge61–H209. In HSE06's charge −1 it brings the new bond Si64–H209.", "Bare: At a level outside the gap of Si₀.₇₅Ge₀.₂₅, one of the two charges would in time give its carrier to those bands. It stays at the defect here, since this thin cell's gap is wider or its own atoms hold it.", "With the passivant: No other charge was run, as no form had an orbital at the defect that could take one in that range. This cell can't show a shallow level."], "conventions": "Edges, levels and orbitals count from each functional's own valence edge of Si₀.₇₅Ge₀.₂₅, where that layer comes nearest to the bare defect, though a lone interstitial inside that layer counts from the edge at its own place. A built-in field makes that edge vary with depth, which moves any energy that changes the charge. A binding energy is what it takes to remove the passivant, and a reaction energy is negative where passivation gives energy off. An energy at an edge or at mid-gap has the Fermi level there in Si₀.₇₅Ge₀.₂₅, and each defect in its lowest held charge. Atoms keep their numbers in the clean stack, added ones follow those, and z runs across the layers. Each near atom is at its periodic image nearest the defect, so a bond may cross the cell's edge. An IAO charge is an atom's charge in our DFT code's intrinsic atomic orbitals.", "band_edges_eV": {"HSE06": {"Si₀.₇₅Ge₀.₂₅": {"valence": 0.0, "conduction": 0.91}, "amorphous SiO₂": {"valence": -3.74, "conduction": 3.73}}, "HISS": {"Si₀.₇₅Ge₀.₂₅": {"valence": 0.0, "conduction": 1.17}, "amorphous SiO₂": {"valence": -4.27, "conduction": 4.28}}, "TASK": {"Si₀.₇₅Ge₀.₂₅": {"valence": 0.0, "conduction": 0.84}, "amorphous SiO₂": {"valence": -3.57, "conduction": 4.93}}, "r²SCAN": {"Si₀.₇₅Ge₀.₂₅": {"valence": 0.0, "conduction": 0.57}, "amorphous SiO₂": {"valence": -3.14, "conduction": 3.22}}, "G₀W₀ from HSE06, in the bulk crystal, on HSE06's scale, with no like correction to the defect's levels": {"known_error": "G₀W₀'s edges aren't shown to be better than the hybrids'. It has no vertex terms or vibrations, its gap of Si is 1.41 eV, or 26% over the 1.12 measured at room temperature, and a start from r²SCAN made seven crystals' gaps 6 to 15% narrower.", "Si₀.₇₅Ge₀.₂₅": {"valence": -0.55, "conduction": 0.63}}}, "binding_energy_eV": {"against a free H atom": {"with both in charge 0": {"HSE06": 3.32, "HISS": 3.39, "r²SCAN": 3.33}, "at the valence edge": {"HSE06": 3.32, "HISS": 3.39, "r²SCAN": 3.33}, "at mid-gap": {"HSE06": 3.32, "HISS": 3.39, "r²SCAN": 3.33}, "at the conduction edge": {"HSE06": 3.2, "HISS": 3.33, "r²SCAN": 3.33}}, "against interstitial H, as found at one place 8.3 Å into the Si₀.₇₅Ge₀.₂₅": {"at the valence edge, where HSE06 gives that the charge +1": {"HSE06": 2.16, "r²SCAN": 2.28}, "at mid-gap, where HSE06 gives that the charge −1": {"HSE06": 2.62, "r²SCAN": 2.49}, "at the conduction edge, where HSE06 gives that the charge −1": {"HSE06": 2.03, "r²SCAN": 2.2}}}, "reaction_energy_at_mid-gap_eV": {"exchanging atoms with H₂ molecules": {"HSE06": -1.06, "HISS": -1.13, "r²SCAN": -1.0}}, "effect on the gap of Si₀.₇₅Ge₀.₂₅": {"bare, it has a deep level in the gap; with the passivant, it is neutral across the gap": ["HSE06", "HISS", "r²SCAN"]}, "lowest_held_charges_as_the_Fermi_level_rises_through_that_gap": {"bare": {"HSE06": ["0", "−1"], "HISS": ["0", "−1"], "TASK": ["0", "−1"], "r²SCAN": ["0", "−1"]}, "passivated": {"HSE06": ["0"], "HISS": ["0"], "r²SCAN": ["0"]}}, "charge_transition_levels_eV": {"bare": {"+1/0": {"HSE06": -0.12, "HISS": -0.05, "TASK": -0.42, "r²SCAN": -0.34}, "0/−1": {"HSE06": 0.79, "HISS": 1.11, "TASK": 0.63, "r²SCAN": 0.56}}, "passivated": "No deep level was found."}, "agreement_of_the_functionals": {"spread_of_the_binding_energy_at_mid-gap": "0.07 eV, or 2% of HSE06's binding energy", "all_give_the_reaction_with_the_elements_one_sign": true, "all_give_one_effect_on_the_gap": true}, "bare_at_mid-gap_in_HSE06": [{"charge": "0", "net_spin_moment_mu_B": 1, "atoms": [{"atom": "Si102", "bonds_angstrom": {"Si94": 2.317, "Si97": 2.336, "Ge91": 2.355}, "bond_angles_degrees": [108.2, 108.4, 113.1], "iao_charge": -0.09, "iao_charge_in_the_clean_stack": 0.02}], "largest_move_of_a_host_atom_angstrom": {"within 5 Å": 0.11, "beyond": 0.06}, "hirshfeld_spins": {"Si102": 0.57}, "hyperfine_couplings_MHz": [{"atom": "Si102", "isotope": "Si-29", "isotropic": -332.4, "principal_values": [-475.3, -261.7, -260.3]}, {"atom": "Si81", "isotope": "Si-29", "isotropic": -33.1, "principal_values": [-42.6, -29.4, -27.5]}, {"atom": "Si86", "isotope": "Si-29", "isotropic": -21.9, "principal_values": [-31.5, -17.6, -16.7]}, {"atom": "Si97", "isotope": "Si-29", "isotropic": -15.6, "principal_values": [-22.4, -13.3, -11.1]}], "localised_orbitals": [{"eV": -0.49, "spin": "up", "filling": 1.0, "share_on_the_near_atoms": 0.43, "largest_shares": {"Si102": 0.21, "Ge91": 0.04, "Si81": 0.04, "Si94": 0.03}}, {"eV": 1.13, "spin": "down", "filling": 0.0, "share_on_the_near_atoms": 0.51, "largest_shares": {"Si102": 0.27}}], "included_correction_for_periodic_images_eV": 0.0}], "passivated_in_HSE06": [{"charge": "0", "net_spin_moment_mu_B": 0, "atoms": [{"atom": "Si102", "bonds_angstrom": {"H109": 1.473, "Si97": 2.332, "Si94": 2.335, "Ge91": 2.365}, "bond_angles_degrees": [101.3, 109.0, 109.3, 111.2, 112.5, 112.9], "iao_charge": 0.02, "iao_charge_in_the_clean_stack": 0.02}, {"atom": "H109", "bonds_angstrom": {"Si102": 1.473}, "iao_charge": -0.06, "iao_charge_in_the_clean_stack": -0.06}], "distances_across_the_defect_angstrom": {"Si102–H109": 1.47}, "largest_move_of_a_host_atom_angstrom": {"within 5 Å": 0.0, "beyond": 0.0}, "included_correction_for_periodic_images_eV": 0.0, "near_atoms_angstrom": {"Si102": [0.22, -0.19, -0.68], "H109": [-0.22, 0.19, 0.68], "Si97": [1.84, -1.8, -0.19], "Si94": [-1.47, -1.17, -1.95], "Ge91": [1.24, 1.6, -1.84], "O152": [-2.31, 0.67, 1.52], "O191": [-0.26, 2.61, 1.57], "O197": [1.34, -2.55, 1.15], "Si125": [-1.84, 2.22, 1.76], "O108": [3.35, -1.19, -0.2], "O171": [-3.04, -1.79, 0.8], "Si101": [-2.55, -2.65, -0.49], "O107": [2.1, -2.94, -1.31], "Si123": [-3.53, -0.4, 1.47], "Si138": [1.07, -2.54, 2.74], "O177": [1.7, -1.18, 3.29], "O173": [-0.52, -2.6, 3.11], "Si81": [2.6, 0.24, -3.23], "Si86": [-0.24, -2.53, -3.39]}}], "hydrogen's_vibrations_in_r²SCAN": {"charge": "0", "stretches_with_only_that_bond's_atoms_moving_per_cm": [{"bond": "Si102–H109", "length_angstrom": 1.474, "with_H": {"harmonic": 2287, "anharmonic_fundamental": 2226}, "with_D": {"harmonic": 1646, "anharmonic_fundamental": 1614}}], "harmonic_modes_of_its_H_with_all_other_atoms_held_per_cm": [601, 661, 2255], "their_zero_point_energy_eV": {"H": 0.218, "D": 0.154}}, "higher_forms_with_the_passivant": {"charge 0": {"r²SCAN": [{"eV_higher": 1.24, "net_spin_moment_mu_B": 0}]}}, "run_times": ["r²SCAN relaxation in our DFT code, 34 runs (207 to 209 atoms): 37 to 507 s each on 16 vCPUs (AMD EPYC, AMD EPYC 9755, AMD EPYC 9R45, Intel Xeon, Intel Xeon 6975P-C, Intel Xeon Platinum 8488C).", "search of the defect's forms with the learned potential PET-MAD, 4 runs (207 to 209 atoms): 163 to 233 s each on 16 vCPUs (AMD EPYC, Intel Xeon).", "r²SCAN single point with a search for lower states in our DFT code, 7 runs (207 to 209 atoms): 89 to 239 s each on 16 vCPUs (AMD EPYC, AMD EPYC 9R45, Intel Xeon 6975P-C).", "r²SCAN rough single points on the proposed forms in our DFT code, 10 runs (207 to 209 atoms): 13 to 211 s each on 16 vCPUs (AMD EPYC, AMD EPYC 9755, Intel Xeon, Intel Xeon 6975P-C).", "HSE06 relaxation in our DFT code, 11 runs (207 to 209 atoms): 185 to 1,357 s each on 16 vCPUs (AMD EPYC, AMD EPYC 9755, AMD EPYC 9R45, Intel Xeon, Intel Xeon 6975P-C).", "HSE06 single point with a search for lower states in our DFT code, 2 runs (208 atoms): 30 to 34 s each on one H100.", "HSE06 single point with a search for lower states in our DFT code, 3 runs (207 atoms): 29 to 36 s each on one H200.", "HISS single point with a search for lower states in our DFT code, 4 runs (207 to 208 atoms): 46 to 76 s each on one H200.", "TASK single point with a search for lower states in our DFT code, 4 runs (207 to 208 atoms): 89 to 155 s each on 16 vCPUs (AMD EPYC).", "r²SCAN relaxation in our DFT code, 3 runs (208 atoms): 10 to 12 s each on one H100.", "relaxations with a learned potential, and not DFT, 7 runs (208 to 209 atoms): 7 to 8 s each on one shared H100.", "r²SCAN single point with a search for lower states in our DFT code (208 atoms): 10 s on one H100.", "HSE06 relaxation in our DFT code (208 atoms): 16 s on one H100.", "HISS single point with a search for lower states in our DFT code (208 atoms): 43 s on one H100.", "r²SCAN displacements of hydrogen in our DFT code (208 atoms): 418 s on 16 vCPUs (AMD EPYC 9755).", "HSE06 single point with a search for lower states in our DFT code, 3 runs (209 atoms): 539 to 1,024 s each on 32 vCPUs (AMD EPYC 9755, Intel Xeon)."]}